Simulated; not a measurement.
{"series": "AlN with 4 Y on cation sites, in a cell of 48 formula units, as a film", "what_changes": "the strain", "about": "These values are gathered from the members' own records, and the series may have further members that aren't given here. A pair of members is compared in the methods that have both. The methods disagree on it if two put it in opposite orders, each by more than any stated margin, and it's otherwise too close to tell if one is within that margin. Signs are counted likewise. A percentage is null where the mean size is within the margin. Agreement between methods doesn't show that they're right.", "quantities": [{"quantity": "the wurtzite phase's gap, in eV", "methods_and_checks": ["DFT, from structures that the learned potential PET-MAD proposed. Each semilocal functional has its own relaxations, and any other method is a single point on those of r²SCAN+rVV10. A film is a bulk cell, strained from its own composition's stress-free wurtzite phase. The gap counts a defect's level. The nearest checks against measurements follow. The HSE06 gap, against AlScN, AlBN, AlYN and ZnMgO films: 12% off on 13 values (mark 10%); the changes are 39% off; 7 of 8 go the right way. This missed our marks."], "members": [{"member": "-3%", "r²SCAN+rVV10": 4.37, "r²SCAN": 4.39, "PBEsol": 3.67, "LDA": 3.89, "HSE06": 5.16}, {"member": "-2%", "r²SCAN+rVV10": 4.31, "r²SCAN": 4.33, "PBEsol": 3.62, "LDA": 3.83, "HSE06": 5.1}, {"member": "-1%", "r²SCAN+rVV10": 4.25, "r²SCAN": 4.27, "PBEsol": 3.56, "LDA": 3.78, "HSE06": 5.03}, {"member": "0%", "r²SCAN+rVV10": 4.18, "r²SCAN": 4.2, "PBEsol": 3.5, "LDA": 3.72, "HSE06": 4.96}, {"member": "1%", "r²SCAN+rVV10": 4.11, "r²SCAN": 4.13, "PBEsol": 3.43, "LDA": 3.67, "HSE06": 4.88}, {"member": "2%", "r²SCAN+rVV10": 4.04, "r²SCAN": 4.05, "PBEsol": 3.36, "LDA": 3.61, "HSE06": 4.78}, {"member": "3%", "r²SCAN+rVV10": 3.87, "r²SCAN": 3.89, "PBEsol": 3.18, "LDA": 3.42, "HSE06": 4.58}], "agreement": {"margin": 0.03, "all methods": {"on_each_member's_sign": {"agree": 7, "disagree": 0}, "on_each_pair's_order": {"agree": 21, "disagree": 0}}, "r²SCAN against r²SCAN+rVV10": {"on_each_member's_sign": {"agree": 7, "disagree": 0}, "on_each_pair's_order": {"agree": 21, "disagree": 0}, "mean_difference": 0.0186, "mean_absolute_difference_as_percent_of_the_mean_size": 0.4, "mean_absolute_difference_in_changes_between_members_as_percent_of_their_mean_size": 1.4}, "PBEsol against r²SCAN+rVV10": {"on_each_member's_sign": {"agree": 7, "disagree": 0}, "on_each_pair's_order": {"agree": 21, "disagree": 0}, "mean_difference": -0.687, "mean_absolute_difference_as_percent_of_the_mean_size": 16.5, "mean_absolute_difference_in_changes_between_members_as_percent_of_their_mean_size": 4.1}, "LDA against r²SCAN+rVV10": {"on_each_member's_sign": {"agree": 7, "disagree": 0}, "on_each_pair's_order": {"agree": 21, "disagree": 0}, "mean_difference": -0.459, "mean_absolute_difference_as_percent_of_the_mean_size": 11.0, "mean_absolute_difference_in_changes_between_members_as_percent_of_their_mean_size": 11.5}, "HSE06 against r²SCAN+rVV10": {"on_each_member's_sign": {"agree": 7, "disagree": 0}, "on_each_pair's_order": {"agree": 21, "disagree": 0}, "mean_difference": 0.766, "mean_absolute_difference_as_percent_of_the_mean_size": 18.4, "mean_absolute_difference_in_changes_between_members_as_percent_of_their_mean_size": 16.1}}}, {"quantity": "the barrier to uniform reversal by the layered hexagonal structure, in meV per formula unit", "methods_and_checks": ["DFT, from structures that the learned potential PET-MAD proposed. Each semilocal functional has its own relaxations, and any other method is a single point on those of r²SCAN+rVV10. A film is a bulk cell, strained from its own composition's stress-free wurtzite phase. A barrier is its top over the starting state, so it leaves out the larger climb from any lower structure on the way. Barriers have no measured values. The nearest checks against measurements follow, for r²SCAN+rVV10. The steepest slope of a uniform reversal's energy against its polarisation, in stress-free cells, against alloy films' coercive fields: 4.0 times as large on 9 values (mark 50%). This missed our marks. In clamped AlScN it's 6 times. Films switch by nuclei and moving walls. That slope's relative changes, against those of coercive fields: the changes are 39% off; 12 of 14 go the right way. This met our marks."], "members": [{"member": "-3%", "note": "Its own record lists a doubt. In r²SCAN+rVV10 the band by the layered hexagonal structure turns sharply at its highest image, which thus wasn't climbing when the band ended. So that barrier is only that image's height, and may be no saddle's.", "r²SCAN+rVV10": 630.4, "r²SCAN": 614.9, "PBEsol": 602.9, "LDA": 626.7, "HSE06": 616.3}, {"member": "-2%", "r²SCAN+rVV10": 567.6, "r²SCAN": 567.0, "PBEsol": 524.8, "LDA": 540.8, "HSE06": 558.3}, {"member": "-1%", "r²SCAN+rVV10": 484.7, "r²SCAN": 486.8, "PBEsol": 442.2, "LDA": 454.1, "HSE06": 476.9}, {"member": "0%", "r²SCAN+rVV10": 408.0, "r²SCAN": 412.1, "PBEsol": 366.5, "LDA": 374.9, "HSE06": 401.5}, {"member": "1%", "r²SCAN+rVV10": 336.8, "r²SCAN": 342.5, "PBEsol": 296.8, "LDA": 302.0, "HSE06": 331.4}, {"member": "2%", "r²SCAN+rVV10": 270.4, "r²SCAN": 277.2, "PBEsol": 232.3, "LDA": 234.8, "HSE06": 266.0}, {"member": "3%", "r²SCAN+rVV10": 207.9, "r²SCAN": 215.6, "PBEsol": 172.4, "LDA": 172.4, "HSE06": 204.5}], "agreement": {"margin": 2.0, "all methods": {"on_each_member's_sign": {"agree": 7, "disagree": 0}, "on_each_pair's_order": {"agree": 21, "disagree": 0}}, "r²SCAN against r²SCAN+rVV10": {"on_each_member's_sign": {"agree": 7, "disagree": 0}, "on_each_pair's_order": {"agree": 21, "disagree": 0}, "mean_difference": 1.47, "mean_absolute_difference_as_percent_of_the_mean_size": 1.5, "mean_absolute_difference_in_changes_between_members_as_percent_of_their_mean_size": 4.4}, "PBEsol against r²SCAN+rVV10": {"on_each_member's_sign": {"agree": 7, "disagree": 0}, "on_each_pair's_order": {"agree": 21, "disagree": 0}, "mean_difference": -38.3, "mean_absolute_difference_as_percent_of_the_mean_size": 9.2, "mean_absolute_difference_in_changes_between_members_as_percent_of_their_mean_size": 3.1}, "LDA against r²SCAN+rVV10": {"on_each_member's_sign": {"agree": 7, "disagree": 0}, "on_each_pair's_order": {"agree": 21, "disagree": 0}, "mean_difference": -28.6, "mean_absolute_difference_as_percent_of_the_mean_size": 6.9, "mean_absolute_difference_in_changes_between_members_as_percent_of_their_mean_size": 5.8}, "HSE06 against r²SCAN+rVV10": {"on_each_member's_sign": {"agree": 7, "disagree": 0}, "on_each_pair's_order": {"agree": 21, "disagree": 0}, "mean_difference": -7.27, "mean_absolute_difference_as_percent_of_the_mean_size": 1.8, "mean_absolute_difference_in_changes_between_members_as_percent_of_their_mean_size": 2.2}}}, {"quantity": "the barrier on the lowest free path found, in meV per formula unit", "methods_and_checks": ["DFT, from structures that the learned potential PET-MAD proposed. Each semilocal functional has its own relaxations, and any other method is a single point on those of r²SCAN+rVV10. A film is a bulk cell, strained from its own composition's stress-free wurtzite phase. A barrier is its top over the starting state, so it leaves out the larger climb from any lower structure on the way. On a free path the rows of atoms needn't reverse in step, so its barrier depends on the cell's size. The main method is r²SCAN+rVV10. The other methods have only the saddle that is highest in the main one. Barriers have no measured values. The nearest checks against measurements follow, for r²SCAN+rVV10. The steepest slope of a uniform reversal's energy against its polarisation, in stress-free cells, against alloy films' coercive fields: 4.0 times as large on 9 values (mark 50%). This missed our marks. In clamped AlScN it's 6 times. Films switch by nuclei and moving walls. That slope's relative changes, against those of coercive fields: the changes are 39% off; 12 of 14 go the right way. This met our marks."], "members": [{"member": "-3%", "r²SCAN+rVV10": 75.8, "r²SCAN": 71.3, "PBEsol": 76.2, "LDA": 79.4, "HSE06": 72.2}, {"member": "-2%", "r²SCAN+rVV10": 73.2, "r²SCAN": 68.6, "PBEsol": 73.8, "LDA": 77.2, "HSE06": 69.6}, {"member": "-1%", "r²SCAN+rVV10": 73.8, "r²SCAN": 69.5, "PBEsol": 73.9, "LDA": 77.2, "HSE06": 70.4}, {"member": "0%", "r²SCAN+rVV10": 74.8, "r²SCAN": 71.2, "PBEsol": 73.8, "LDA": 76.8, "HSE06": 71.7}, {"member": "1%", "r²SCAN+rVV10": 68.6, "r²SCAN": 65.5, "PBEsol": 67.2, "LDA": 69.9, "HSE06": 65.7}, {"member": "2%", "r²SCAN+rVV10": 65.1, "r²SCAN": 62.2, "PBEsol": 63.2, "LDA": 65.7, "HSE06": 62.3}, {"member": "3%", "r²SCAN+rVV10": 62.0, "r²SCAN": 59.7, "PBEsol": 59.7, "LDA": 61.8, "HSE06": 59.7}], "agreement": {"margin": 2.0, "all methods": {"on_each_member's_sign": {"agree": 7, "disagree": 0}, "on_each_pair's_order": {"agree": 16, "disagree": 0, "too_close_to_tell": 5}}, "r²SCAN against r²SCAN+rVV10": {"on_each_member's_sign": {"agree": 7, "disagree": 0}, "on_each_pair's_order": {"agree": 16, "disagree": 0, "too_close_to_tell": 5}, "mean_difference": -3.61, "mean_absolute_difference_as_percent_of_the_mean_size": 5.1, "mean_absolute_difference_in_changes_between_members_as_percent_of_their_mean_size": 17.1}, "PBEsol against r²SCAN+rVV10": {"on_each_member's_sign": {"agree": 7, "disagree": 0}, "on_each_pair's_order": {"agree": 16, "disagree": 0, "too_close_to_tell": 5}, "mean_difference": -0.786, "mean_absolute_difference_as_percent_of_the_mean_size": 1.6, "mean_absolute_difference_in_changes_between_members_as_percent_of_their_mean_size": 22.4}, "LDA against r²SCAN+rVV10": {"on_each_member's_sign": {"agree": 7, "disagree": 0}, "on_each_pair's_order": {"agree": 16, "disagree": 0, "too_close_to_tell": 5}, "mean_difference": 2.1, "mean_absolute_difference_as_percent_of_the_mean_size": 3.1, "mean_absolute_difference_in_changes_between_members_as_percent_of_their_mean_size": 31.4}, "HSE06 against r²SCAN+rVV10": {"on_each_member's_sign": {"agree": 7, "disagree": 0}, "on_each_pair's_order": {"agree": 16, "disagree": 0, "too_close_to_tell": 5}, "mean_difference": -3.1, "mean_absolute_difference_as_percent_of_the_mean_size": 4.4, "mean_absolute_difference_in_changes_between_members_as_percent_of_their_mean_size": 9.1}}}, {"quantity": "the polarisation that reverses by the layered hexagonal structure, in μC/cm²", "methods_and_checks": ["DFT, from structures that the learned potential PET-MAD proposed. Each semilocal functional has its own relaxations, and any other method is a single point on those of r²SCAN+rVV10. A film is a bulk cell, strained from its own composition's stress-free wurtzite phase. The nearest checks against measurements follow, for r²SCAN+rVV10. The polarisation, against the remanent one of AlScN, AlBN, AlYN, AlGdN, GaScN and ZnMgO films: 7% off on 15 values (mark 10%); the changes are 37% off; 6 of 6 go the right way. This met our marks."], "members": [{"member": "-3%", "r²SCAN+rVV10": 142.5, "r²SCAN": 142.0, "PBEsol": 141.8, "LDA": 144.2}, {"member": "-2%", "r²SCAN+rVV10": 137.2, "r²SCAN": 136.8, "PBEsol": 136.4, "LDA": 138.7}, {"member": "-1%", "r²SCAN+rVV10": 132.0, "r²SCAN": 131.7, "PBEsol": 131.0, "LDA": 133.1}, {"member": "0%", "r²SCAN+rVV10": 126.9, "r²SCAN": 126.7, "PBEsol": 125.7, "LDA": 127.7}, {"member": "1%", "r²SCAN+rVV10": 121.8, "r²SCAN": 121.8, "PBEsol": 120.5, "LDA": 122.2}, {"member": "2%", "r²SCAN+rVV10": 116.9, "r²SCAN": 117.0, "PBEsol": 115.2, "LDA": 116.8}, {"member": "3%", "r²SCAN+rVV10": 111.9, "r²SCAN": 112.1, "PBEsol": 109.8, "LDA": 111.3}], "agreement": {"margin": 0.3, "all methods": {"on_each_member's_sign": {"agree": 7, "disagree": 0}, "on_each_pair's_order": {"agree": 21, "disagree": 0}}, "r²SCAN against r²SCAN+rVV10": {"on_each_member's_sign": {"agree": 7, "disagree": 0}, "on_each_pair's_order": {"agree": 21, "disagree": 0}, "mean_difference": -0.157, "mean_absolute_difference_as_percent_of_the_mean_size": 0.2, "mean_absolute_difference_in_changes_between_members_as_percent_of_their_mean_size": 2.4}, "PBEsol against r²SCAN+rVV10": {"on_each_member's_sign": {"agree": 7, "disagree": 0}, "on_each_pair's_order": {"agree": 21, "disagree": 0}, "mean_difference": -1.26, "mean_absolute_difference_as_percent_of_the_mean_size": 1.0, "mean_absolute_difference_in_changes_between_members_as_percent_of_their_mean_size": 4.4}, "LDA against r²SCAN+rVV10": {"on_each_member's_sign": {"agree": 7, "disagree": 0}, "on_each_pair's_order": {"agree": 21, "disagree": 0}, "mean_difference": 0.686, "mean_absolute_difference_as_percent_of_the_mean_size": 0.7, "mean_absolute_difference_in_changes_between_members_as_percent_of_their_mean_size": 7.6}}}]}